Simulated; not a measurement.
{"formula": "CaPu2Cl8", "space_group": "C2/m", "property": "relaxed structure and formation energy", "method": {"name": "r²SCAN+rVV10", "program": "dft", "known_error": "On compounds of Pa to Cm in our tests, with or without rVV10, it missed over 50 measured formation enthalpies by 0.07 to 0.08 eV per atom and 147 volumes by 2.2% on average."}, "notes": ["A learned potential took the relaxation's first steps, and DFT finished it. No distortion of lower symmetry was looked for, except any that an order of spins or orbitals brings, so the crystal may be unstable against one.", "The values with spin–orbit coupling rest on a further run, with no atom moved and the spins started along c. All the others leave it out. With Pa to Cm we haven't tested the coupling's effect on the formation energy against measurement, and it can differ much between functionals and between programs.", "The hull is built from a list of measured and predicted phases of these elements, in the same method. Most of those were relaxed by a learned potential and then loosely by DFT, which in a few left the potential's cell as it was.", "In our tests the cohesive energies of Th to Cm missed by up to 1 eV per atom.", "The density takes Pu's mass number as 244.", "A label such as Cl1 counts that element's sites, in the structure's order.", "The formation energy is relative to fcc Ca, distorted δ-Pu (not its usual form, antiferromagnetic in r²SCAN+rVV10, unlike the real metal) and Cl₂ molecules.", "Our list of phases has no other structure of this formula, so none was compared.", "A partly filled 5f shell has several states in r²SCAN, and a calculation can end in one that is up to 0.1 eV per atom above the lowest, with another gap and another ranking of the magnetic orders.", "The moments on plutonium are the spins alone, without the orbital moment, which opposes the spin and is usually as large or larger. The real moments on plutonium, and their order, may be quite different, or they may vanish. With five 5f electrons plutonium's real moment is about 1 μB at most, and with six it is zero, so a larger spin here doesn't mean a larger real moment.", "Plutonium has no stable isotope, so this crystal is radioactive.", "Its gap is called direct or indirect in the zone of the magnetic cell, which is twice as large as the crystal's primitive cell and folds its bands. r²SCAN puts the filled 5f levels of plutonium too high and the empty ones too low, so the real gap may be much wider than r²SCAN's, as it was by 1.5 to 2 eV in our tests of three dioxides.", "r²SCAN+rVV10 can choose the wrong magnetic order, or give one to a crystal that really has none."], "structure": {"cell": {"a": 20.026, "b": 4.015, "c": 7.156, "beta": 90.7}, "sites": [["Ca", "2a", 0, 0, 0], ["Pu", "4i", 0.3409, 0, 0.6698], ["Cl", "4i", 0.1093, 0, 0.5464], ["Cl", "4i", 0.1375, 0, 0.0456], ["Cl", "4i", 0.263, 0, 0.3148], ["Cl", "4i", 0.4828, 0, 0.7514]], "relaxed_in": "r²SCAN+rVV10", "before_relaxation": {"source": "a calculated one from the Alexandria database", "space_group": "C2/m", "cell": {"a": 21.153, "b": 3.993, "c": 8.036, "beta": 98.5}, "sites": [["Ca", "2a", 0, 0, 0], ["Pu", "4i", 0.3423, 0, 0.6592], ["Cl", "4i", 0.1134, 0, 0.5215], ["Cl", "4i", 0.1319, 0, 0.0745], ["Cl", "4i", 0.2565, 0, 0.3371], ["Cl", "4i", 0.4826, 0, 0.7672]]}}, "values": {"formation_energy_eV_per_atom": -2.549, "energy_above_hull_meV_per_atom": 46, "cohesive_energy_eV_per_atom": 4.38, "band_gap_eV": 0.87, "gap_is_direct": true, "least_direct_gap_eV": 0.87, "density_g_per_cm3": 4.69, "volume_Å3_per_atom": 26.15, "magnetic_order": "antiferromagnetic", "kind_of_order_is_decided_in_this_method": true, "net_moment_μB_per_formula_unit": 0.0, "formation_energy_with_spin_orbit_eV_per_atom": -2.532, "band_gap_with_spin_orbit_eV": 0.78, "dimensions_of_bonding": 2, "is_polar": false, "nearest_neighbours_Å": {"Ca–Cl": 2.7, "Pu–Cl": 2.73}, "neighbours": {"Ca": "6 Cl (4 at 2.70 and 2 at 2.77 Å) [CaCl₆ octahedron, angles 79 to 101°]", "Pu": "8 Cl at 2.73 to 2.96 Å", "Cl1": "2 Pu at 2.73 Å (95° apart)", "Cl2": "1 Ca at 2.77 Å and 2 Pu at 2.89 Å", "Cl3": "3 Pu (2 at 2.90 and 1 at 2.96 Å)", "Cl4": "2 Ca at 2.70 Å and 1 Pu at 2.89 Å"}, "lowest_mixture_of_other_formulas": [{"formula": "PuCl3", "space_group": "P6_3/m", "share_of_atoms": 0.727, "formation_energy_eV_per_atom": -2.514, "structure_is_from": "the Materials Project"}, {"formula": "CaCl2", "space_group": "Pbca", "share_of_atoms": 0.273, "formation_energy_eV_per_atom": -2.808, "structure_is_by_analogy": true}], "energy_above_that_mixture_meV_per_atom": 46}, "notes_on_the_results": {"notes": ["Through its 6 Cl, Ca shares edges with 2 Ca and 4 Pu. Through its 8 Cl, Pu shares faces with 2 Pu, and edges with 2 Ca and 2 Pu.", "The strongest bonds, judged by their lengths, form layers, and the shortest contact between those is Cl–Cl at 3.56 Å.", "The CaCl₂ in the mixture lies 10 meV per atom below a measured form, which is in space group Pnnm (COD 1011280)."]}, "run_times": {"relaxation_and_ground_state": ["The learned potential PET-OMat, first guess at the structure, which DFT may not use (11 atoms): 11 s on 4 vCPUs (AMD EPYC).", "r²SCAN+rVV10 single point, 5 runs (11 atoms, spin-polarised): from 81 s (36 k-points, light settings) to 2.7 min (36 k-points) on 4 vCPUs (Intel Xeon), summing to 9.0 min.", "r²SCAN+rVV10 single point, 20 runs (spin-polarised): from 17 s (11 atoms, 60 k-points, light settings) to 2.7 min (44 atoms, 36 k-points, light settings) on 16 vCPUs, summing to 18 min.", "r²SCAN+rVV10 relaxation, 9 runs (spin-polarised): from 61 s (11 atoms, 60 k-points, 2 steps) to 5.9 min (22 atoms, 40 k-points, 9 steps) on 16 vCPUs, summing to 28 min.", "r²SCAN+rVV10 single point with band energies, 3 runs (22 atoms, spin-polarised): from 3.4 min (80 k-points, bands at 145 k-points) to 4.3 min (80 k-points, bands at 32 k-points) on 16 vCPUs (Intel Xeon), summing to 11 min.", "r²SCAN+rVV10+SOC single point with band energies (22 atoms, 24 k-points, bands at 11 k-points): 47 min on 16 vCPUs (Intel Xeon).", "Together these used 28 vCPU-hours."]}}